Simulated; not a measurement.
{"formula": "NbRhIrZn", "space_group": "I-4m2", "property": "plasma frequency and Fermi velocity", "method": {"name": "r²SCAN", "program": "The DFT code and BoltzTraP2 26.3.1", "known_error": "In our tests on 28 metals, its plasma frequencies missed the measured ones by 13% in the median and were mostly too high, most of all in the magnets Fe and FeSn, at 1.7 and 2.6 times the measured."}, "notes": ["BoltzTraP2 interpolated the bands from 301 irreducible k-points. The sums over the Fermi surface are at 300 K, without spin–orbit coupling. The plasma frequency is Drude's, unscreened. All electrons are taken to have one mean free path λ, which isn't calculated. Correlations that make electrons heavier are left out."], "structure": {"cell": {"a": 4.081, "c": 7.064}, "sites": [["Nb", "2a", 0, 0, 0], ["Rh", "2c", 0, 0.5, 0.25], ["Ir", "2d", 0, 0.5, 0.75], ["Zn", "2b", 0, 0, 0.5]], "relaxed_in": "r²SCAN", "starting_structure": "a calculated one from the Alexandria database"}, "values": {"plasma_frequency_eV": 5.14, "rms_fermi_velocity_1e5_m_per_s": 6.84, "resistivity_times_mean_free_path_1e-16_ohm_m2": 13.1, "lowest_plasma_frequency_eV": 3.08, "highest_plasma_frequency_eV": 7.76, "resistivity_times_mean_free_path_along_best_axis_1e-16_ohm_m2": 5.72, "resistivity_times_mean_free_path_along_worst_axis_1e-16_ohm_m2": 36.5}, "ground_state": {"method": "r²SCAN", "program": "dft", "energy_above_hull_meV_per_atom": 0, "magnetic_order": "none"}, "notes_on_the_results": {"notes": ["The plasma frequency is 3.08 eV in the ab plane and 7.76 along c, with a root mean square of 5.14. On their own k-mesh, these sums have 0.32 states per eV and atom at the Fermi level.", "The resistivity times λ is 36.5 × 10⁻¹⁶ Ω m² in the ab plane and 5.72 along c, with a harmonic mean of 13.1."]}, "run_times": {"this_property": ["r²SCAN single point with band energies, 3 runs (4 atoms, 800 k-points): from 13 s (bands at 163 k-points) to 19 s (bands at 301 k-points) on 4 vCPUs (AMD EPYC), summing to 46 s.", "BoltzTraP2, band interpolation and Boltzmann transport, 2 runs (4 atoms, 3 bands): 6 s (301 irreducible k-points) and 7 s (163 irreducible k-points) on 4 vCPUs (AMD EPYC).", "Together these used 3.9 vCPU-minutes."]}}